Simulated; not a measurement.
{"material": "amorphous SiO₂/largely crystalline HfO₂ with an oxide layer of 75% Sr and 25% Lu", "family": "dipole layers between amorphous silica and largely crystalline hafnia", "design": {"dopant": "Sr", "codopant": "Lu", "share": 25}, "added_cations_1e14_per_cm2": {"Lu": 1.81, "Sr": 5.44}, "method": "Learned potentials made this structure. NEP89 quenched the two films, and PET-MAD relaxed them, and then, with every mass set to 25 u, melted the middle of the stack at 5000 K, held it at 3200 K for 4.5 ps, cooled it to 1400 K in 9 ps and then to 100 K, and relaxed it. r²SCAN at 500 eV (PAW, Γ point, dipole correction) then relaxed it for up to 12 steps, towards 0.12 eV/Å. Atoms tagged 0 stayed where the potentials put them, and those tagged 2 moved as one body. The undoped stacks' and crystalline oxides' values were calculated beforehand in the DFT code, with the same PAW files. A threshold shift is the vacuum step of a blank, which is the same stack with a layer of HfO₂, less this stack's.", "check_against_measurements": "This method missed its check: for six elements, differences between mean shifts were 0.32 V off, where 0.25 was allowed and predicting no change gives 0.44. That supports a large change's direction, and not its size. The other quantities are unchecked. No measured shift was compared for Lu. Measured with Sr alone, in other stacks: the most negative of five caps of unknown dose (Kirsch et al., Applied Physics Letters, 2008), whose shifts were 0.25 to 0.6 V in size (Sivasubramani et al., VLSI Symposium 2007).", "limits": "There is no silicon channel, gate metal or fixed charge, and the layer was put at the interface by hand. The potentials have no explicit long-range electrostatics. PET-MAD's energies favour large dipoles more than r²SCAN's do, so it probably exaggerates differences between layers. The slab's free faces can set its gap. The melt's height is fixed by an assumed volume for each oxide, which the added thickness mostly repeats.", "note": "This is one small glass. Its step scatters from glass to glass by 0.6 to 1.2 V, depending on the layer, so only the mean of many is a prediction. A state's shares are as the DFT code divides it among the atoms, and another division would give other shares.", "zero_of_the_shifts": "The blank only adds HfO₂ to HfO₂, which should shift nothing, yet its vacuum step lies 0.26 ± 0.05 V from that of the stack with no layer, for an unknown cause. So the zero of these shifts is unsure by about that much, and those from the blank were mostly more negative than the measured ones.", "threshold_shift_of_all_cells_V": {"mean": -1.041, "standard_error": 0.085, "cells": 128, "mean_from_the_stack_with_no_layer": -0.776}, "r2SCAN": {"vacuum_step_hafnia_less_silica_eV": 0.026, "slab_gap_eV": 3.882, "highest_filled_state_shares": {"O": 0.92, "Si": 0.01, "Hf": 0.02, "Sr": 0.01, "Lu": 0.05}, "lowest_empty_state_shares": {"O": 0.67, "Si": 0.17, "Hf": 0.02, "Sr": 0.13, "Lu": 0.0}, "threshold_shift_V": -1.116, "largest_force_left_eV_per_angstrom": 1.726, "dopants": {"Lu": {"effective_coordination_number": 5.25, "oxygen_bond_angstrom": 2.227, "share_of_its_oxygens_on_Si": 0.46, "share_of_its_oxygens_on_Hf": 0.69}, "Sr": {"effective_coordination_number": 4.82, "oxygen_bond_angstrom": 2.507, "share_of_its_oxygens_on_Si": 0.69, "share_of_its_oxygens_on_Hf": 0.42}}, "Si_O_Si_bridges": 39, "oxygens_on_one_Si": 18, "O_O_bonds": 0}, "structure_from_the_learned_potentials": {"cell_angstrom": [10.5, 10.5, 29.0], "elements": "O O O Si O O Si Si O O O O O O Si O O Si Si O O O Si O O Si Si Si Si O O O Si Si O O O O O O O O O Si O Si O O O O O O Si Si Si O Si O Si O Si O O Si O Si Si O O O O O O O Hf Hf O O O Hf O O O Hf O Hf Hf O O O O Hf O Hf O O Hf O Hf O Hf O O Hf O Hf O O O O O O Hf O O O O Hf Hf Hf O O O O O Hf O Hf O O O Hf Hf Hf O O Hf O Hf O O O O O O O O Sr Lu Sr O Sr O Lu O Sr O Sr O O Sr", "tags": "01010100010011000111100111110000001010000111001100110011100000001111001121211112211112222111111121111222212212222111221122211112121121122122112111111111111111111", "positions_angstrom": [[1.491, 1.993, 8.731], [3.974, 2.395, 10.094], [9.067, 2.102, 5.225], [3.962, 7.603, 14.424], [9.126, 8.83, 7.383], [3.188, 5.137, 17.93], [10.117, 4.784, 8.107], [3.852, 3.66, 6.394], [1.049, 8.034, 7.45], [4.807, 8.472, 10.205], [8.272, 7.332, 5.382], [5.706, 0.946, 7.952], [7.342, 2.158, 9.755], [0.413, 10.112, 8.949], [5.2, 6.271, 7.009], [8.322, 10.027, 5.188], [3.523, 3.583, 7.954], [0.807, 0.892, 9.875], [2.37, 3.677, 18.38], [2.174, 4.182, 10.156], [0.841, 8.748, 11.765], [2.605, 4.09, 5.482], [10.39, 8.672, 8.385], [1.876, 0.816, 11.064], [0.858, 6.112, 11.492], [8.247, 1.11, 10.762], [6.564, 0.947, 13.538], [0.753, 4.581, 10.89], [1.323, 4.971, 5.856], [8.034, 4.657, 5.579], [4.728, 7.453, 6.003], [4.507, 6.543, 8.456], [7.152, 0.854, 8.703], [3.943, 8.838, 6.299], [2.369, 7.489, 9.842], [4.949, 4.838, 6.304], [10.112, 4.617, 9.704], [9.481, 3.463, 7.403], [6.614, 1.457, 5.506], [8.233, 0.871, 7.484], [0.058, 4.29, 5.117], [7.602, 10.322, 9.887], [1.277, 5.847, 16.321], [3.798, 7.875, 9.174], [1.112, 4.947, 7.484], [1.286, 8.006, 5.837], [9.816, 1.358, 10.515], [3.776, 6.844, 15.916], [4.82, 10.1, 5.872], [6.773, 6.34, 7.27], [0.569, 3.63, 12.138], [10.243, 7.654, 9.626], [9.26, 3.594, 5.786], [5.319, 1.043, 6.362], [2.73, 2.942, 9.222], [5.134, 4.506, 12.154], [2.631, 6.421, 16.995], [9.29, 6.03, 7.468], [9.034, 8.709, 5.758], [0.013, 8.662, 5.109], [8.076, 6.075, 6.386], [2.578, 8.879, 5.448], [1.52, 6.485, 5.36], [8.101, 0.973, 5.861], [2.743, 7.517, 13.426], [4.75, 5.112, 13.596], [0.987, 7.608, 10.726], [5.586, 4.443, 14.805], [3.565, 8.89, 7.878], [4.25, 2.17, 5.966], [5.204, 6.722, 13.816], [5.117, 1.092, 12.852], [6.896, 5.53, 23.185], [9.605, 4.216, 18.727], [4.184, 5.767, 23.285], [2.707, 8.722, 19.384], [10.341, 9.733, 17.32], [5.968, 9.103, 16.907], [2.326, 0.316, 16.071], [4.301, 1.864, 23.324], [8.208, 0.415, 23.327], [1.211, 10.15, 19.735], [6.969, 2.276, 18.059], [9.659, 9.69, 19.4], [10.14, 1.588, 15.6], [6.966, 7.457, 22.498], [1.402, 3.723, 21.715], [5.263, 7.48, 23.718], [10.482, 3.647, 23.304], [7.007, 2.183, 14.497], [4.482, 7.481, 19.032], [10.367, 7.8, 16.642], [2.044, 7.832, 17.587], [0.749, 1.126, 17.06], [8.253, 1.549, 20.926], [7.868, 9.666, 18.555], [9.559, 9.237, 23.12], [9.928, 7.746, 19.186], [5.307, 5.545, 19.13], [6.954, 6.9, 19.029], [8.513, 2.638, 19.234], [8.025, 8.215, 23.891], [8.311, 6.34, 21.354], [9.174, 5.266, 22.878], [5.691, 2.113, 21.891], [5.074, 1.818, 18.816], [2.715, 2.273, 22.242], [4.894, 5.554, 21.47], [3.322, 9.642, 21.155], [2.33, 5.179, 22.722], [2.979, 0.156, 23.484], [8.483, 9.17, 21.409], [6.386, 4.035, 21.736], [9.227, 6.178, 17.231], [4.084, 10.052, 18.355], [7.415, 4.366, 20.051], [10.258, 6.926, 23.364], [4.174, 9.094, 22.954], [5.976, 8.942, 18.925], [6.407, 3.244, 16.155], [4.632, 3.814, 23.799], [5.492, 0.174, 23.444], [8.019, 3.454, 22.783], [1.189, 3.284, 17.286], [8.572, 8.293, 15.896], [8.852, 6.026, 19.418], [5.932, 0.35, 19.879], [9.386, 1.959, 22.661], [2.09, 7.106, 20.221], [0.206, 0.509, 23.272], [1.917, 4.027, 19.848], [10.091, 4.48, 16.571], [6.828, 0.274, 21.818], [4.249, 10.304, 16.35], [10.205, 4.786, 14.624], [2.877, 7.507, 23.18], [1.688, 0.377, 21.751], [5.123, 1.569, 16.623], [1.294, 6.984, 21.973], [5.799, 8.928, 21.551], [0.35, 1.97, 21.204], [10.494, 5.306, 21.266], [0.836, 8.953, 22.087], [4.163, 9.174, 14.693], [8.255, 3.846, 16.131], [6.917, 10.16, 14.41], [3.146, 2.261, 18.353], [3.106, 2.816, 12.418], [1.25, 6.022, 13.869], [9.256, 2.863, 13.734], [9.804, 1.285, 18.588], [4.276, 0.069, 10.858], [3.143, 4.835, 13.798], [7.889, 10.096, 16.324], [5.033, 3.568, 19.775], [1.562, 9.627, 13.75], [5.891, 4.847, 17.422], [6.896, 6.622, 15.979], [7.791, 1.162, 12.288], [0.512, 7.846, 14.825], [5.555, 4.274, 9.944]]}, "structure_after_r2SCAN": {"cell_angstrom": [10.5, 10.5, 29.0], "elements": "O O O Si O O Si Si O O O O O O Si O O Si Si O O O Si O O Si Si Si Si O O O Si Si O O O O O O O O O Si O Si O O O O O O Si Si Si O Si O Si O Si O O Si O Si Si O O O O O O O Hf Hf O O O Hf O O O Hf O Hf Hf O O O O Hf O Hf O O Hf O Hf O Hf O O Hf O Hf O O O O O O Hf O O O O Hf Hf Hf O O O O O Hf O Hf O O O Hf Hf Hf O O Hf O Hf O O O O O O O O Sr Lu Sr O Sr O Lu O Sr O Sr O O Sr", "tags": "01010100010011000111100111110000001010000111001100110011100000001111001121211112211112222111111121111222212212222111221122211112121121122122112111111111111111111", "positions_angstrom": [[1.491, 1.993, 8.731], [3.935, 2.353, 10.185], [9.067, 2.102, 5.225], [4.216, 8.306, 14.024], [9.126, 8.83, 7.383], [3.497, 5.786, 17.457], [10.117, 4.784, 8.107], [3.852, 3.66, 6.394], [1.049, 8.034, 7.45], [4.885, 8.626, 10.143], [8.272, 7.332, 5.382], [5.706, 0.946, 7.952], [7.385, 2.231, 9.67], [0.369, 10.111, 8.932], [5.2, 6.271, 7.009], [8.322, 10.027, 5.188], [3.523, 3.583, 7.954], [0.804, 0.887, 9.826], [2.584, 4.372, 17.951], [2.255, 4.26, 10.011], [0.62, 8.407, 12.003], [2.605, 4.09, 5.482], [10.39, 8.672, 8.385], [1.809, 0.6, 11.03], [0.984, 6.061, 11.376], [8.273, 1.251, 10.732], [6.667, 1.867, 13.43], [0.859, 4.55, 10.795], [1.323, 4.971, 5.856], [8.034, 4.657, 5.579], [4.728, 7.453, 6.003], [4.507, 6.543, 8.456], [7.152, 0.854, 8.703], [3.943, 8.838, 6.299], [2.398, 7.675, 9.903], [4.949, 4.838, 6.304], [10.122, 4.603, 9.701], [9.481, 3.463, 7.403], [6.614, 1.457, 5.506], [8.233, 0.871, 7.484], [0.058, 4.29, 5.117], [7.616, 10.412, 9.955], [1.479, 6.517, 16.07], [3.853, 7.949, 9.19], [1.112, 4.947, 7.484], [1.286, 8.006, 5.837], [9.85, 1.396, 10.492], [3.949, 7.572, 15.491], [4.82, 10.1, 5.872], [6.773, 6.34, 7.27], [0.764, 3.499, 11.965], [10.244, 7.652, 9.613], [9.26, 3.594, 5.786], [5.319, 1.043, 6.362], [2.771, 2.902, 9.232], [5.176, 4.931, 11.958], [2.874, 7.108, 16.624], [9.29, 6.03, 7.468], [9.034, 8.709, 5.758], [0.013, 8.662, 5.109], [8.076, 6.075, 6.386], [2.578, 8.879, 5.448], [1.52, 6.485, 5.36], [8.101, 0.973, 5.861], [2.989, 8.499, 13.026], [4.872, 5.74, 13.32], [0.97, 7.587, 10.7], [5.681, 5.223, 14.604], [3.565, 8.89, 7.878], [4.25, 2.17, 5.966], [5.355, 7.339, 13.342], [5.214, 1.757, 12.794], [7.226, 6.317, 22.772], [9.882, 4.963, 18.376], [4.514, 6.554, 22.872], [3.096, 9.522, 18.933], [10.807, 10.394, 17.092], [6.355, 9.794, 16.602], [2.843, 0.977, 15.609], [4.63, 2.651, 22.911], [8.538, 1.202, 22.914], [1.558, 10.97, 19.316], [7.164, 2.94, 17.72], [10.03, 10.407, 19.116], [10.588, 1.75, 15.13], [7.295, 8.244, 22.086], [1.732, 4.51, 21.303], [5.592, 8.267, 23.305], [10.812, 4.434, 22.891], [7.207, 3.232, 13.974], [4.793, 8.243, 18.627], [10.638, 8.501, 16.461], [2.332, 8.499, 17.264], [1.301, 1.714, 16.659], [8.592, 2.338, 20.485], [8.242, 10.438, 18.262], [9.888, 10.024, 22.707], [10.204, 8.459, 18.777], [5.621, 6.275, 18.726], [7.243, 7.705, 18.721], [8.806, 3.334, 18.739], [8.354, 9.002, 23.478], [8.641, 7.127, 20.941], [9.504, 6.054, 22.466], [6.021, 2.901, 21.478], [5.244, 2.507, 18.42], [3.044, 3.06, 21.83], [5.224, 6.341, 21.057], [3.664, 10.444, 20.727], [2.66, 5.966, 22.309], [3.308, 0.943, 23.071], [8.813, 9.958, 20.997], [6.716, 4.822, 21.324], [9.346, 6.884, 16.812], [4.465, 10.868, 17.854], [7.623, 5.148, 19.604], [10.587, 7.714, 22.952], [4.503, 9.881, 22.541], [6.319, 9.689, 18.59], [6.693, 4.03, 15.864], [4.961, 4.601, 23.386], [5.822, 0.962, 23.032], [8.349, 4.241, 22.37], [1.413, 3.951, 16.82], [8.957, 9.208, 15.56], [9.079, 6.751, 19.037], [6.225, 1.118, 19.502], [9.715, 2.746, 22.248], [2.42, 7.961, 19.828], [0.536, 1.296, 22.859], [2.135, 4.837, 19.393], [10.305, 5.212, 16.234], [7.158, 1.061, 21.406], [4.892, 11.082, 15.802], [10.43, 5.444, 14.266], [3.207, 8.294, 22.767], [2.017, 1.164, 21.338], [5.258, 2.572, 16.244], [1.624, 7.772, 21.56], [6.128, 9.715, 21.138], [0.678, 2.744, 20.784], [10.828, 6.094, 20.877], [1.166, 9.74, 21.674], [4.823, 9.772, 14.246], [8.699, 4.076, 15.944], [6.913, 11.382, 14.646], [3.219, 2.872, 18.036], [3.277, 3.3, 12.519], [1.411, 6.889, 13.56], [9.557, 3.342, 13.613], [10.018, 1.972, 17.994], [4.189, -0.141, 11.508], [3.239, 5.604, 13.526], [8.534, 11.064, 16.189], [5.205, 4.314, 19.269], [1.148, 10.357, 13.399], [6.41, 5.683, 17.048], [7.131, 7.618, 15.591], [7.872, 1.517, 12.268], [0.898, 8.561, 14.714], [5.572, 4.24, 9.862]]}, "run_times": ["melt and quench of 2 cells with the learned potential PET-MAD, 64 runs (161 atoms): 2,335 to 5,266 s each on 4 vCPUs (AMD EPYC, Intel Xeon).", "r²SCAN relaxation, 128 runs (161 atoms): 110 to 1,275 s each on 16 vCPUs (AMD EPYC, Intel Xeon).", "HSE06 single point, 4 runs (161 atoms): 382 to 676 s each on 16 vCPUs (AMD EPYC)."]}